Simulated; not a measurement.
{"formula": "Mg3Pt2Au", "space_group": "P4/mmm", "property": "orbital make-up of the electronic states", "method": {"name": "r²SCAN, with Löwdin's projections of the states", "program": "our DFT code", "known_error": "In our tests on 61 crystals, our DFT code and VASP agreed within 0.05 eV on a centre and 1 point on a share nine times in ten, but another choice of orbitals often changes a share by 10 to 60% of itself, and typically moves a centre by 0.1 eV, or by 0.3 for an early metal's d and 0.7 for a metal's p."}, "notes": ["Our DFT code projects the states on free atoms' orbitals, made orthogonal by Löwdin's method, and our own script averages over energy, so counts and shares are approximate.", "A shell's centre is the mean energy of the middle 80% of its filled states, over all its element's atoms, and its marks are the means around their 10% and 90% points. Its count includes its share of the bonds, so a formally empty shell has one too.", "Energies are from the Fermi level, and states are counted down to −12 eV. A shell may have gaps between its marks, so its centre is a mean and needn't be a level. Weight in a distant band can pull a mark far out, and the centre too.", "Densities of states are of both spins, and are converged to about 5%, except beside narrow peaks and in dips. Those at the Fermi level are averaged over about 0.1 eV, so beside a steep edge they take in its tail.", "These states are calculated without spin–orbit coupling, which would split Au 5d and Pt 5d."], "caution": "Some of these results are doubtful; see the notes after them.", "values": {"filled_shells": {"Pt 5d": {"electrons_per_atom": 9.4, "centre_eV": -3.44, "lower_mark_eV": -5.0, "upper_mark_eV": -2.1}, "Au 5d": {"electrons_per_atom": 9.8, "centre_eV": -5.1, "lower_mark_eV": -6.2, "upper_mark_eV": -3.7}}, "states_at_the_fermi_level_per_eV_per_atom": 0.25, "mean_states_per_eV_per_atom_in_ranges_from_the_fermi_level": {"−1.5 to 0 eV": 0.26, "−0.3 to 0 eV": 0.23, "0 to 0.3 eV": 0.24, "0 to 1.5 eV": 0.28}, "shares_at_the_fermi_level_percent": {"Pt 5d": 19, "Au 5d": 4, "the rest": 77}, "states_at_the_fermi_level_per_eV_per_atom_of_its_element": {"Pt 5d": 0.14, "Au 5d": 0.054}}, "structure": {"cell": {"a": 3.036, "c": 10.49}, "sites": [["Mg", "1a", 0, 0, 0], ["Mg", "2g", 0, 0, 0.3213], ["Pt", "2h", 0.5, 0.5, 0.1622], ["Au", "1d", 0.5, 0.5, 0.5]], "relaxed_in": "r²SCAN", "starting_structure": "a calculated one from the Alexandria database"}, "ground_state": {"method": "r²SCAN", "program": "our DFT code", "energy_above_hull_meV_per_atom": 9, "magnetic_order": "none"}, "notes_on_the_results": {"notes": ["Within 1.5 eV of the Fermi level the density of states, per eV and atom and averaged over about 0.1 eV, is highest (0.35) at +0.50 eV. Within 1.5 eV of the Fermi level it is lowest (0.22) at −0.35 eV.", "The rest of the states lies in shells that aren't named, such as most elements' outer s, or in no orbital, as between the atoms. At the Fermi level it is so large that the named shells are a poor description. Most metals' empty p shells aren't projected on, so their neighbours' counts and shares take in part of that weight."]}, "run_times": {"this_property": ["Our DFT code, r²SCAN single point with density of states (6 atoms, 576 k-points, 3,388-point k-mesh for the density of states): 34 s on 4 vCPUs (AMD EPYC)."]}}